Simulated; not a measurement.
{"material": "amorphous Zr₀.₉Ba₀.₁O₁.₃₈N₀.₃₅ on GaN", "family": "amorphous insulators on GaN and silicon carbide", "design": {"channel": "GaN", "host": "Zr", "guest": "Ba", "share": 0.1, "nitrogen": 0.2}, "what": "one periodic stack of amorphous Zr₀.₉Ba₀.₁O₁.₃₈N₀.₃₅ and GaN(0001), with two interfaces", "formula": "Ba4Ga120Zr36H18N136O61", "method": "Quenched from the melt with the learned potential PET-MAD, and partly relaxed in r²SCAN with the channel's inner planes held. The barriers use this stack's line-up, HSE06 edges for the channel, and dielectric-dependent PBE0 edges for the vibrating glass. The channel is two mirrored halves, whose backs are capped with hydrogen and face each other across a gap.", "check_against_measurements": {"summary": "Barriers for holes were compared with 18 photoemission values from three groups, mostly of simple oxides on GaN. A change of insulator within one group's values was 0.63 eV off, against 1.03 eV for predicting no change, but among the metal oxides alone it was hardly better than predicting no change. Barriers for electrons failed the same check (1.6 eV off, no better than no change), and oxynitrides, the interface's own dipole and the other properties are unchecked.", "properties": {"barrier for holes": {"bar": "missed, with an error in a change of 0.63 eV, where 0.5 was allowed and predicting no change gives 1.03", "least_change_taken_as_resolved": "0.65 eV"}}, "failed": {"barrier for electrons": "an error in a change of 1.63 eV, against a bar of 0.50 and 1.60 for predicting no change"}}, "known_limit": "Against 12 measured cases on GaN and SiC, ten of this method's conduction edges were within about 0.8 eV, as often high as low. MgO's was about 3 eV too low, and that of an oxide of Al and Ti 1.5 eV too high. So a change in the barrier for electrons between insulators was no better than predicting none.", "caveats": ["By our own rule, a cell is partly crystallised if its cations' strongest Bragg peak is over half a perfect crystal's. Glassy ones have 0.15 to 0.4 of it, and some lie between.", "The hybrid's gaps of these glasses can miss those of real films by about 2 eV either way. Silica's is 9.9 eV against a measured 8.9 (Afanas'ev and Stesmans, 2000), and MgO's barriers on GaN are 2.3 eV for holes and 0.1 for electrons, against a measured 1.2 and 2.8 (Supardan and colleagues, 2019)."], "against_photoemission": "This very pair wasn't compared. In the check's ZrO₂ on GaN, the insulator's conduction edge over the channel's valence edge is 0.32 eV below one group's measured value, and the barrier for holes is 0.75 eV above one group's measured value. Nitrogen moves the valence edge, and this design may miss by another amount.", "quench_ps": 13.8, "partly_crystallised": false, "strongest_bragg_peak_of_the_cations": 0.221, "barriers_ev": {"electrons": 1.462, "holes": -0.09}, "r2scan_gap_at_one_k_point_ev": 1.549, "largest_force_left_ev_angstrom": 0.138, "structure_from_learned_potential": {"lattice_angstrom": [[9.567, 5.524, 0.0], [-9.567, 5.524, 0.0], [0.0, 0.0, 46.566]], "sites_fractional": [["Ga", 0.0021, 0.4992, 0.6042], ["Ga", 0.1701, 0.8341, 0.6018], ["Ga", 0.0012, 0.9976, 0.6013], ["Ga", 0.1585, 0.3248, 0.6067], ["Ga", 0.3281, 0.6652, 0.6052], ["Ga", 0.3376, 0.1686, 0.6051], ["Ga", 0.4975, 0.4979, 0.5958], ["Ga", 0.6678, 0.8365, 0.5956], ["Ga", 0.4999, 0.0044, 0.602], ["Ga", 0.6737, 0.3394, 0.6021], ["Ga", 0.8454, 0.6692, 0.6036], ["Ga", 0.8304, 0.167, 0.6011], ["N", 0.1664, 0.6662, 0.5885], ["N", 0.334, 0.0035, 0.5883], ["N", 0.1695, 0.1669, 0.5899], ["N", 0.3287, 0.4964, 0.5904], ["N", 0.4985, 0.8331, 0.5895], ["N", 0.5039, 0.335, 0.5884], ["N", 0.6704, 0.6673, 0.5909], ["N", 0.8351, 0.0001, 0.5873], ["N", 0.6657, 0.1694, 0.5882], ["N", 0.8374, 0.5025, 0.5882], ["N", 0.0032, 0.8341, 0.5879], ["N", 0.0004, 0.3314, 0.589], ["Ga", 0.1657, 0.6663, 0.5471], ["Ga", 0.3327, 0.0006, 0.5468], ["Ga", 0.1679, 0.1677, 0.5477], ["Ga", 0.3297, 0.4991, 0.547], ["Ga", 0.4973, 0.8331, 0.5464], ["Ga", 0.5001, 0.3309, 0.5461], ["Ga", 0.669, 0.6666, 0.5457], ["Ga", 0.8356, 0.002, 0.5454], ["Ga", 0.6665, 0.1671, 0.5465], ["Ga", 0.8347, 0.5002, 0.5468], ["Ga", 0.0011, 0.8335, 0.5464], ["Ga", 0.0008, 0.334, 0.5473], ["N", 0.0, 0.5, 0.533], ["N", 0.1667, 0.8333, 0.533], ["N", 0.0, 0.0, 0.533], ["N", 0.1667, 0.3333, 0.533], ["N", 0.3333, 0.6667, 0.533], ["N", 0.3333, 0.1667, 0.533], ["N", 0.5, 0.5, 0.533], ["N", 0.6667, 0.8333, 0.533], ["N", 0.5, 0.0, 0.533], ["N", 0.6667, 0.3333, 0.533], ["N", 0.8333, 0.6667, 0.533], ["N", 0.8333, 0.1667, 0.533], ["Ga", 0.0, 0.5, 0.491], ["Ga", 0.1667, 0.8333, 0.491], ["Ga", 0.0, 0.0, 0.491], ["Ga", 0.1667, 0.3333, 0.491], ["Ga", 0.3333, 0.6667, 0.491], ["Ga", 0.3333, 0.1667, 0.491], ["Ga", 0.5, 0.5, 0.491], ["Ga", 0.6667, 0.8333, 0.491], ["Ga", 0.5, 0.0, 0.491], ["Ga", 0.6667, 0.3333, 0.491], ["Ga", 0.8333, 0.6667, 0.491], ["Ga", 0.8333, 0.1667, 0.491], ["N", 0.1667, 0.6667, 0.4772], ["N", 0.3333, 1.0, 0.4772], ["N", 0.1667, 0.1667, 0.4772], ["N", 0.3333, 0.5, 0.4772], ["N", 0.5, 0.8333, 0.4772], ["N", 0.5, 0.3333, 0.4772], ["N", 0.6667, 0.6667, 0.4772], ["N", 0.8333, 1.0, 0.4772], ["N", 0.6667, 0.1667, 0.4772], ["N", 0.8333, 0.5, 0.4772], ["N", 0.0, 0.8333, 0.4772], ["N", 1.0, 0.3333, 0.4772], ["Ga", 0.1667, 0.6667, 0.4352], ["Ga", 0.3333, 1.0, 0.4352], ["Ga", 0.1667, 0.1667, 0.4352], ["Ga", 0.3333, 0.5, 0.4352], ["Ga", 0.5, 0.8333, 0.4352], ["Ga", 0.5, 0.3333, 0.4352], ["Ga", 0.6667, 0.6667, 0.4352], ["Ga", 0.8333, 1.0, 0.4352], ["Ga", 0.6667, 0.1667, 0.4352], ["Ga", 0.8333, 0.5, 0.4352], ["Ga", 0.0, 0.8333, 0.4352], ["Ga", 1.0, 0.3333, 0.4352], ["N", 0.0, 0.5, 0.4215], ["N", 0.1667, 0.8333, 0.4215], ["N", 0.0, 0.0, 0.4215], ["N", 0.1667, 0.3333, 0.4215], ["N", 0.3333, 0.6667, 0.4215], ["N", 0.3333, 0.1667, 0.4215], ["N", 0.5, 0.5, 0.4215], ["N", 0.6667, 0.8333, 0.4215], ["N", 0.5, 0.0, 0.4215], ["N", 0.6667, 0.3333, 0.4215], ["N", 0.8333, 0.6667, 0.4215], ["N", 0.8333, 0.1667, 0.4215], ["Ga", 0.0, 0.5, 0.3794], ["Ga", 0.1667, 0.8333, 0.3794], ["Ga", 0.0, 0.0, 0.3794], ["Ga", 0.1667, 0.3333, 0.3794], ["Ga", 0.3333, 0.6667, 0.3794], ["Ga", 0.3333, 0.1667, 0.3794], ["Ga", 0.5, 0.5, 0.3794], ["Ga", 0.6667, 0.8333, 0.3794], ["Ga", 0.5, 0.0, 0.3794], ["Ga", 0.6667, 0.3333, 0.3794], ["Ga", 0.8333, 0.6667, 0.3794], ["Ga", 0.8333, 0.1667, 0.3794], ["N", 0.1667, 0.6667, 0.3657], ["N", 0.3333, 1.0, 0.3657], ["N", 0.1667, 0.1667, 0.3657], ["N", 0.3333, 0.5, 0.3657], ["N", 0.5, 0.8333, 0.3657], ["N", 0.5, 0.3333, 0.3657], ["N", 0.6667, 0.6667, 0.3657], ["N", 0.8333, 1.0, 0.3657], ["N", 0.6667, 0.1667, 0.3657], ["N", 0.8333, 0.5, 0.3657], ["N", 0.0, 0.8333, 0.3657], ["N", 1.0, 0.3333, 0.3657], ["H", 0.3333, 1.0, 0.3438], ["H", 0.1667, 0.1667, 0.3438], ["H", 0.3333, 0.5, 0.3438], ["H", 0.5, 0.8333, 0.3438], ["H", 0.6667, 0.6667, 0.3438], ["H", 0.6667, 0.1667, 0.3438], ["H", 0.8333, 0.5, 0.3438], ["H", 0.0, 0.8333, 0.3438], ["H", 1.0, 0.3333, 0.3438], ["Ga", 0.0007, 0.5019, 0.0019], ["Ga", 0.1725, 0.8345, 0.001], ["Ga", 0.0053, 0.0016, 0.0033], ["Ga", 0.1684, 0.3343, 0.0012], ["Ga", 0.3345, 0.6617, 0.9996], ["Ga", 0.3334, 0.1664, 0.0002], ["Ga", 0.5033, 0.5025, 0.9996], ["Ga", 0.6701, 0.8347, 0.0011], ["Ga", 0.503, 0.0023, 0.0004], ["Ga", 0.6688, 0.3306, 0.0004], ["Ga", 0.8382, 0.6734, 0.9988], ["Ga", 0.8395, 0.1704, 0.9997], ["N", 0.1709, 0.6663, 0.0141], ["N", 0.3379, 0.0024, 0.014], ["N", 0.1706, 0.1701, 0.0148], ["N", 0.3354, 0.4983, 0.0142], ["N", 0.5007, 0.8334, 0.0129], ["N", 0.5017, 0.3321, 0.0132], ["N", 0.6707, 0.6694, 0.0141], ["N", 0.8359, 0.0028, 0.0141], ["N", 0.6704, 0.166, 0.0138], ["N", 0.8327, 0.5024, 0.0134], ["N", 0.0051, 0.8337, 0.0146], ["N", 0.0027, 0.3357, 0.0144], ["Ga", 0.1678, 0.6668, 0.0559], ["Ga", 0.334, 0.0005, 0.0559], ["Ga", 0.1679, 0.1677, 0.0564], ["Ga", 0.3339, 0.5, 0.0558], ["Ga", 0.4998, 0.8331, 0.0555], ["Ga", 0.5001, 0.3332, 0.0554], ["Ga", 0.6674, 0.6668, 0.0557], ["Ga", 0.8332, 0.0006, 0.056], ["Ga", 0.6673, 0.1666, 0.0558], ["Ga", 0.8329, 0.5007, 0.0556], ["Ga", 0.0003, 0.8324, 0.0562], ["Ga", 0.0004, 0.3333, 0.0561], ["N", 0.0, 0.5, 0.0695], ["N", 0.1667, 0.8333, 0.0695], ["N", 0.0, 0.0, 0.0695], ["N", 0.1667, 0.3333, 0.0695], ["N", 0.3333, 0.6667, 0.0695], ["N", 0.3333, 0.1667, 0.0695], ["N", 0.5, 0.5, 0.0695], ["N", 0.6667, 0.8333, 0.0695], ["N", 0.5, 0.0, 0.0695], ["N", 0.6667, 0.3333, 0.0695], ["N", 0.8333, 0.6667, 0.0695], ["N", 0.8333, 0.1667, 0.0695], ["Ga", 0.0, 0.5, 0.1115], ["Ga", 0.1667, 0.8333, 0.1115], ["Ga", 0.0, 0.0, 0.1115], ["Ga", 0.1667, 0.3333, 0.1115], ["Ga", 0.3333, 0.6667, 0.1115], ["Ga", 0.3333, 0.1667, 0.1115], ["Ga", 0.5, 0.5, 0.1115], ["Ga", 0.6667, 0.8333, 0.1115], ["Ga", 0.5, 0.0, 0.1115], ["Ga", 0.6667, 0.3333, 0.1115], ["Ga", 0.8333, 0.6667, 0.1115], ["Ga", 0.8333, 0.1667, 0.1115], ["N", 0.1667, 0.6667, 0.1253], ["N", 0.3333, 1.0, 0.1253], ["N", 0.1667, 0.1667, 0.1253], ["N", 0.3333, 0.5, 0.1253], ["N", 0.5, 0.8333, 0.1253], ["N", 0.5, 0.3333, 0.1253], ["N", 0.6667, 0.6667, 0.1253], ["N", 0.8333, 1.0, 0.1253], ["N", 0.6667, 0.1667, 0.1253], ["N", 0.8333, 0.5, 0.1253], ["N", 0.0, 0.8333, 0.1253], ["N", 1.0, 0.3333, 0.1253], ["Ga", 0.1667, 0.6667, 0.1673], ["Ga", 0.3333, 1.0, 0.1673], ["Ga", 0.1667, 0.1667, 0.1673], ["Ga", 0.3333, 0.5, 0.1673], ["Ga", 0.5, 0.8333, 0.1673], ["Ga", 0.5, 0.3333, 0.1673], ["Ga", 0.6667, 0.6667, 0.1673], ["Ga", 0.8333, 1.0, 0.1673], ["Ga", 0.6667, 0.1667, 0.1673], ["Ga", 0.8333, 0.5, 0.1673], ["Ga", 0.0, 0.8333, 0.1673], ["Ga", 1.0, 0.3333, 0.1673], ["N", 0.0, 0.5, 0.1811], ["N", 0.1667, 0.8333, 0.1811], ["N", 0.0, 0.0, 0.1811], ["N", 0.1667, 0.3333, 0.1811], ["N", 0.3333, 0.6667, 0.1811], ["N", 0.3333, 0.1667, 0.1811], ["N", 0.5, 0.5, 0.1811], ["N", 0.6667, 0.8333, 0.1811], ["N", 0.5, 0.0, 0.1811], ["N", 0.6667, 0.3333, 0.1811], ["N", 0.8333, 0.6667, 0.1811], ["N", 0.8333, 0.1667, 0.1811], ["Ga", 0.0, 0.5, 0.2231], ["Ga", 0.1667, 0.8333, 0.2231], ["Ga", 0.0, 0.0, 0.2231], ["Ga", 0.1667, 0.3333, 0.2231], ["Ga", 0.3333, 0.6667, 0.2231], ["Ga", 0.3333, 0.1667, 0.2231], ["Ga", 0.5, 0.5, 0.2231], ["Ga", 0.6667, 0.8333, 0.2231], ["Ga", 0.5, 0.0, 0.2231], ["Ga", 0.6667, 0.3333, 0.2231], ["Ga", 0.8333, 0.6667, 0.2231], ["Ga", 0.8333, 0.1667, 0.2231], ["N", 0.1667, 0.6667, 0.2368], ["N", 0.3333, 1.0, 0.2368], ["N", 0.1667, 0.1667, 0.2368], ["N", 0.3333, 0.5, 0.2368], ["N", 0.5, 0.8333, 0.2368], ["N", 0.5, 0.3333, 0.2368], ["N", 0.6667, 0.6667, 0.2368], ["N", 0.8333, 1.0, 0.2368], ["N", 0.6667, 0.1667, 0.2368], ["N", 0.8333, 0.5, 0.2368], ["N", 0.0, 0.8333, 0.2368], ["N", 1.0, 0.3333, 0.2368], ["H", 0.3333, 1.0, 0.2587], ["H", 0.1667, 0.1667, 0.2587], ["H", 0.3333, 0.5, 0.2587], ["H", 0.5, 0.8333, 0.2587], ["H", 0.6667, 0.6667, 0.2587], ["H", 0.6667, 0.1667, 0.2587], ["H", 0.8333, 0.5, 0.2587], ["H", 0.0, 0.8333, 0.2587], ["H", 1.0, 0.3333, 0.2587], ["Zr", 0.4669, 0.254, 0.8773], ["O", 0.6605, 0.9779, 0.9105], ["O", 0.2985, 0.137, 0.9606], ["N", 0.3125, 0.6671, 0.6448], ["Zr", 0.7537, 0.7657, 0.7153], ["Zr", 0.4175, 0.5621, 0.7255], ["O", 0.1968, 0.7942, 0.8563], ["O", 0.1993, 0.358, 0.9078], ["Zr", 0.6621, 0.1828, 0.7774], ["N", 0.135, 0.3007, 0.6479], ["N", 0.4612, 0.688, 0.9032], ["O", 0.2805, 0.724, 0.8049], ["O", 0.2751, 0.4151, 0.6976], ["N", 0.5028, 0.0234, 0.6959], ["Ba", 0.3216, 0.2189, 0.796], ["O", 0.7865, 0.9348, 0.6898], ["O", 0.9014, 0.2138, 0.6991], ["O", 0.3522, 0.878, 0.7473], ["N", 0.3772, 0.2057, 0.6447], ["Zr", 0.6906, 0.1617, 0.9319], ["O", 0.1124, 0.579, 0.9114], ["O", 0.4221, 0.1054, 0.8466], ["O", 0.3487, 0.8539, 0.9146], ["O", 0.1898, 0.9236, 0.8084], ["O", 0.1971, 0.0479, 0.7495], ["O", 0.1958, 0.5316, 0.859], ["N", 0.5729, 0.7958, 0.7313], ["Zr", 0.8646, 0.5156, 0.6683], ["N", 0.6051, 0.5614, 0.7141], ["Zr", 0.8696, 0.3504, 0.7262], ["Zr", 0.0252, 0.6866, 0.9344], ["O", 0.2726, 0.1359, 0.9045], ["O", 0.0681, 0.7187, 0.7628], ["N", 0.5172, 0.5059, 0.9599], ["Zr", 0.3155, 0.0042, 0.9312], ["O", 0.016, 0.0608, 0.793], ["O", 0.7999, 0.1201, 0.639], ["Zr", 0.4052, 0.5027, 0.9253], ["O", 0.0987, 0.8726, 0.9158], ["N", 0.5425, 0.4538, 0.9046], ["O", 0.0097, 0.1964, 0.857], ["O", 0.6723, 0.319, 0.9597], ["O", 0.7097, 0.3503, 0.6976], ["Zr", 0.3418, 0.8451, 0.6679], ["Zr", 0.9164, 0.1245, 0.8187], ["Ba", 0.054, 0.1767, 0.7397], ["O", 0.9756, 0.0504, 0.913], ["N", 0.9972, 0.4869, 0.6443], ["Ba", 0.0538, 0.9587, 0.8681], ["O", 0.6904, 0.3558, 0.6421], ["O", 0.0142, 0.3875, 0.7578], ["O", 0.7707, 0.7822, 0.8984], ["N", 0.8494, 0.6907, 0.9576], ["O", 0.4866, 0.0141, 0.6413], ["O", 0.4665, 0.8478, 0.8571], ["Zr", 0.1988, 0.3577, 0.8568], ["O", 0.5784, 0.7382, 0.7913], ["Zr", 0.169, 0.6923, 0.7268], ["Zr", 0.9333, 0.1156, 0.6645], ["Zr", 0.2675, 0.2526, 0.6731], ["N", 0.2004, 0.8627, 0.6988], ["Zr", 0.0341, 0.3901, 0.9338], ["O", 0.4243, 0.2314, 0.7017], ["O", 0.8374, 0.5592, 0.9097], ["O", 0.1034, 0.0775, 0.6883], ["O", 0.0007, 0.5226, 0.8119], ["O", 0.9043, 0.7624, 0.8036], ["O", 0.9085, 0.664, 0.8542], ["O", 0.9758, 0.9739, 0.6407], ["N", 0.2952, 0.6025, 0.7558], ["Zr", 0.0499, 0.7128, 0.8213], ["Zr", 0.7292, 0.7684, 0.8155], ["O", 0.4119, 0.3986, 0.7512], ["Zr", 0.6577, 0.9919, 0.7128], ["Zr", 0.1508, 0.509, 0.7892], ["Zr", 0.0427, 0.8833, 0.7701], ["O", 0.0092, 0.0098, 0.9639], ["O", 0.3429, 0.3056, 0.8529], ["Zr", 0.5389, 0.1956, 0.6668], ["O", 0.8625, 0.2964, 0.9097], ["N", 0.7415, 0.125, 0.747], ["Zr", 0.3498, 0.0309, 0.7257], ["O", 0.1831, 0.8532, 0.6419], ["O", 0.358, 0.6508, 0.96], ["Zr", 0.7227, 0.5822, 0.8764], ["O", 0.1908, 0.8308, 0.9618], ["O", 0.51, 0.0072, 0.9592], ["N", 0.7798, 0.9401, 0.8395], ["O", 0.5186, 0.9883, 0.7961], ["Zr", 0.372, 0.9239, 0.8273], ["O", 0.8986, 0.7258, 0.6946], ["O", 0.739, 0.381, 0.7553], ["Zr", 0.2873, 0.7079, 0.8815], ["Zr", 0.6739, 0.4862, 0.9409], ["Zr", 0.1623, 0.5025, 0.6691], ["Zr", 0.8472, 0.871, 0.9377], ["Zr", 0.6373, 0.8438, 0.8751], ["O", 0.8835, 0.6794, 0.6423], ["Zr", 0.0451, 0.8686, 0.6692], ["O", 0.803, 0.2152, 0.8106], ["O", 0.1635, 0.3567, 0.8118], ["O", 0.8514, 0.2005, 0.9602], ["Zr", 0.1471, 0.1634, 0.9347], ["O", 0.8802, 0.864, 0.7479], ["O", 0.0048, 0.5118, 0.9619], ["Ba", 0.8809, 0.3867, 0.8578], ["O", 0.3062, 0.6775, 0.6988], ["O", 0.4848, 0.1793, 0.7584], ["N", 0.0121, 0.5242, 0.7019], ["O", 0.1551, 0.3264, 0.9605], ["Zr", 0.4514, 0.794, 0.7706], ["O", 0.6522, 0.3888, 0.8589], ["O", 0.6245, 0.6632, 0.851], ["Zr", 0.4908, 0.8217, 0.9379], ["O", 0.5206, 0.1571, 0.9108], ["O", 0.6788, 0.8512, 0.9603], ["Zr", 0.5711, 0.3773, 0.7316]]}, "structure_after_r2scan": {"lattice_angstrom": [[9.567, 5.524, 0.0], [-9.567, 5.524, 0.0], [0.0, 0.0, 46.566]], "sites_fractional": [["Ga", 0.0012, 0.4998, 0.6047], ["Ga", 0.1685, 0.8346, 0.6019], ["Ga", 0.9997, 0.9979, 0.6017], ["Ga", 0.1581, 0.3255, 0.6068], ["Ga", 0.3274, 0.6659, 0.6055], ["Ga", 0.3363, 0.1689, 0.6053], ["Ga", 0.4967, 0.4977, 0.5965], ["Ga", 0.6672, 0.8374, 0.5962], ["Ga", 0.4992, 0.0053, 0.6022], ["Ga", 0.6728, 0.3397, 0.6023], ["Ga", 0.8443, 0.6692, 0.6036], ["Ga", 0.8299, 0.1679, 0.6014], ["N", 0.1654, 0.667, 0.5885], ["N", 0.3329, 0.0036, 0.5883], ["N", 0.1681, 0.1669, 0.5899], ["N", 0.3287, 0.4973, 0.5903], ["N", 0.4982, 0.8341, 0.5894], ["N", 0.5033, 0.3352, 0.5882], ["N", 0.6693, 0.6678, 0.5905], ["N", 0.8343, 0.0009, 0.5874], ["N", 0.6652, 0.1699, 0.5881], ["N", 0.8367, 0.5029, 0.5882], ["N", 0.0021, 0.8347, 0.5879], ["N", 0.9997, 0.3323, 0.589], ["Ga", 0.1655, 0.6664, 0.5474], ["Ga", 0.3325, 0.0007, 0.5471], ["Ga", 0.1678, 0.1677, 0.548], ["Ga", 0.3296, 0.4991, 0.5474], ["Ga", 0.4973, 0.8333, 0.5468], ["Ga", 0.5002, 0.3311, 0.5464], ["Ga", 0.6689, 0.6666, 0.5461], ["Ga", 0.8355, 0.0021, 0.5458], ["Ga", 0.6665, 0.1672, 0.5467], ["Ga", 0.8347, 0.5002, 0.5471], ["Ga", 0.0011, 0.8338, 0.5467], ["Ga", 0.0008, 0.3341, 0.5476], ["N", 0.0, 0.5, 0.533], ["N", 0.1667, 0.8333, 0.533], ["N", 0.0, 0.0, 0.533], ["N", 0.1667, 0.3333, 0.533], ["N", 0.3333, 0.6667, 0.533], ["N", 0.3333, 0.1667, 0.533], ["N", 0.5, 0.5, 0.533], ["N", 0.6667, 0.8333, 0.533], ["N", 0.5, 0.0, 0.533], ["N", 0.6667, 0.3333, 0.533], ["N", 0.8333, 0.6667, 0.533], ["N", 0.8333, 0.1667, 0.533], ["Ga", 0.0, 0.5, 0.491], ["Ga", 0.1667, 0.8333, 0.491], ["Ga", 0.0, 0.0, 0.491], ["Ga", 0.1667, 0.3333, 0.491], ["Ga", 0.3333, 0.6667, 0.491], ["Ga", 0.3333, 0.1667, 0.491], ["Ga", 0.5, 0.5, 0.491], ["Ga", 0.6667, 0.8333, 0.491], ["Ga", 0.5, 0.0, 0.491], ["Ga", 0.6667, 0.3333, 0.491], ["Ga", 0.8333, 0.6667, 0.491], ["Ga", 0.8333, 0.1667, 0.491], ["N", 0.1667, 0.6667, 0.4772], ["N", 0.3333, 1.0, 0.4772], ["N", 0.1667, 0.1667, 0.4772], ["N", 0.3333, 0.5, 0.4772], ["N", 0.5, 0.8333, 0.4772], ["N", 0.5, 0.3333, 0.4772], ["N", 0.6667, 0.6667, 0.4772], ["N", 0.8333, 1.0, 0.4772], ["N", 0.6667, 0.1667, 0.4772], ["N", 0.8333, 0.5, 0.4772], ["N", 0.0, 0.8333, 0.4772], ["N", 1.0, 0.3333, 0.4772], ["Ga", 0.1667, 0.6667, 0.4352], ["Ga", 0.3333, 1.0, 0.4352], ["Ga", 0.1667, 0.1667, 0.4352], ["Ga", 0.3333, 0.5, 0.4352], ["Ga", 0.5, 0.8333, 0.4352], ["Ga", 0.5, 0.3333, 0.4352], ["Ga", 0.6667, 0.6667, 0.4352], ["Ga", 0.8333, 1.0, 0.4352], ["Ga", 0.6667, 0.1667, 0.4352], ["Ga", 0.8333, 0.5, 0.4352], ["Ga", 0.0, 0.8333, 0.4352], ["Ga", 1.0, 0.3333, 0.4352], ["N", 0.0, 0.5, 0.4215], ["N", 0.1667, 0.8333, 0.4215], ["N", 0.0, 0.0, 0.4215], ["N", 0.1667, 0.3333, 0.4215], ["N", 0.3333, 0.6667, 0.4215], ["N", 0.3333, 0.1667, 0.4215], ["N", 0.5, 0.5, 0.4215], ["N", 0.6667, 0.8333, 0.4215], ["N", 0.5, 0.0, 0.4215], ["N", 0.6667, 0.3333, 0.4215], ["N", 0.8333, 0.6667, 0.4215], ["N", 0.8333, 0.1667, 0.4215], ["Ga", 0.0, 0.5, 0.3794], ["Ga", 0.1667, 0.8333, 0.3794], ["Ga", 0.0, 0.0, 0.3794], ["Ga", 0.1667, 0.3333, 0.3794], ["Ga", 0.3333, 0.6667, 0.3794], ["Ga", 0.3333, 0.1667, 0.3794], ["Ga", 0.5, 0.5, 0.3794], ["Ga", 0.6667, 0.8333, 0.3794], ["Ga", 0.5, 0.0, 0.3794], ["Ga", 0.6667, 0.3333, 0.3794], ["Ga", 0.8333, 0.6667, 0.3794], ["Ga", 0.8333, 0.1667, 0.3794], ["N", 0.1667, 0.6667, 0.3657], ["N", 0.3333, 1.0, 0.3657], ["N", 0.1667, 0.1667, 0.3657], ["N", 0.3333, 0.5, 0.3657], ["N", 0.5, 0.8333, 0.3657], ["N", 0.5, 0.3333, 0.3657], ["N", 0.6667, 0.6667, 0.3657], ["N", 0.8333, 1.0, 0.3657], ["N", 0.6667, 0.1667, 0.3657], ["N", 0.8333, 0.5, 0.3657], ["N", 0.0, 0.8333, 0.3657], ["N", 1.0, 0.3333, 0.3657], ["H", 0.3333, 1.0, 0.3438], ["H", 0.1667, 0.1667, 0.3438], ["H", 0.3333, 0.5, 0.3438], ["H", 0.5, 0.8333, 0.3438], ["H", 0.6667, 0.6667, 0.3438], ["H", 0.6667, 0.1667, 0.3438], ["H", 0.8333, 0.5, 0.3438], ["H", 0.0, 0.8333, 0.3438], ["H", 1.0, 0.3333, 0.3438], ["Ga", 0.9975, 0.4997, 0.0017], ["Ga", 0.1688, 0.8319, 0.0009], ["Ga", 0.0016, 0.9994, 0.0027], ["Ga", 0.1654, 0.3322, 0.0005], ["Ga", 0.3305, 0.6591, 0.9999], ["Ga", 0.3294, 0.1635, 0.9997], ["Ga", 0.4998, 0.5003, 0.9996], ["Ga", 0.6666, 0.8326, 0.0008], ["Ga", 0.4996, 0.9993, 0.0002], ["Ga", 0.6652, 0.3277, 0.0002], ["Ga", 0.8344, 0.671, 0.9985], ["Ga", 0.8362, 0.1683, 0.9992], ["N", 0.1674, 0.6641, 0.0142], ["N", 0.3349, 0.0002, 0.0139], ["N", 0.1672, 0.168, 0.0145], ["N", 0.3319, 0.4959, 0.0143], ["N", 0.4977, 0.831, 0.0131], ["N", 0.4984, 0.3295, 0.0132], ["N", 0.6676, 0.6678, 0.0141], ["N", 0.8328, 0.0009, 0.0139], ["N", 0.6674, 0.1636, 0.0136], ["N", 0.8295, 0.4998, 0.0134], ["N", 0.002, 0.8321, 0.0144], ["N", 0.0, 0.3336, 0.0141], ["Ga", 0.1673, 0.6665, 0.0559], ["Ga", 0.3338, 0.0004, 0.0557], ["Ga", 0.1674, 0.1676, 0.0561], ["Ga", 0.3333, 0.4994, 0.0558], ["Ga", 0.4996, 0.833, 0.0554], ["Ga", 0.4997, 0.3328, 0.0552], ["Ga", 0.6672, 0.6667, 0.0556], ["Ga", 0.8329, 0.0004, 0.0558], ["Ga", 0.667, 0.1664, 0.0556], ["Ga", 0.8324, 0.5005, 0.0554], ["Ga", 0.9999, 0.8324, 0.0559], ["Ga", 0.0002, 0.3332, 0.0558], ["N", 0.0, 0.5, 0.0695], ["N", 0.1667, 0.8333, 0.0695], ["N", 0.0, 0.0, 0.0695], ["N", 0.1667, 0.3333, 0.0695], ["N", 0.3333, 0.6667, 0.0695], ["N", 0.3333, 0.1667, 0.0695], ["N", 0.5, 0.5, 0.0695], ["N", 0.6667, 0.8333, 0.0695], ["N", 0.5, 0.0, 0.0695], ["N", 0.6667, 0.3333, 0.0695], ["N", 0.8333, 0.6667, 0.0695], ["N", 0.8333, 0.1667, 0.0695], ["Ga", 0.0, 0.5, 0.1115], ["Ga", 0.1667, 0.8333, 0.1115], ["Ga", 0.0, 0.0, 0.1115], ["Ga", 0.1667, 0.3333, 0.1115], ["Ga", 0.3333, 0.6667, 0.1115], ["Ga", 0.3333, 0.1667, 0.1115], ["Ga", 0.5, 0.5, 0.1115], ["Ga", 0.6667, 0.8333, 0.1115], ["Ga", 0.5, 0.0, 0.1115], ["Ga", 0.6667, 0.3333, 0.1115], ["Ga", 0.8333, 0.6667, 0.1115], ["Ga", 0.8333, 0.1667, 0.1115], ["N", 0.1667, 0.6667, 0.1253], ["N", 0.3333, 1.0, 0.1253], ["N", 0.1667, 0.1667, 0.1253], ["N", 0.3333, 0.5, 0.1253], ["N", 0.5, 0.8333, 0.1253], ["N", 0.5, 0.3333, 0.1253], ["N", 0.6667, 0.6667, 0.1253], ["N", 0.8333, 1.0, 0.1253], ["N", 0.6667, 0.1667, 0.1253], ["N", 0.8333, 0.5, 0.1253], ["N", 0.0, 0.8333, 0.1253], ["N", 1.0, 0.3333, 0.1253], ["Ga", 0.1667, 0.6667, 0.1673], ["Ga", 0.3333, 1.0, 0.1673], ["Ga", 0.1667, 0.1667, 0.1673], ["Ga", 0.3333, 0.5, 0.1673], ["Ga", 0.5, 0.8333, 0.1673], ["Ga", 0.5, 0.3333, 0.1673], ["Ga", 0.6667, 0.6667, 0.1673], ["Ga", 0.8333, 1.0, 0.1673], ["Ga", 0.6667, 0.1667, 0.1673], ["Ga", 0.8333, 0.5, 0.1673], ["Ga", 0.0, 0.8333, 0.1673], ["Ga", 1.0, 0.3333, 0.1673], ["N", 0.0, 0.5, 0.1811], ["N", 0.1667, 0.8333, 0.1811], ["N", 0.0, 0.0, 0.1811], ["N", 0.1667, 0.3333, 0.1811], ["N", 0.3333, 0.6667, 0.1811], ["N", 0.3333, 0.1667, 0.1811], ["N", 0.5, 0.5, 0.1811], ["N", 0.6667, 0.8333, 0.1811], ["N", 0.5, 0.0, 0.1811], ["N", 0.6667, 0.3333, 0.1811], ["N", 0.8333, 0.6667, 0.1811], ["N", 0.8333, 0.1667, 0.1811], ["Ga", 0.0, 0.5, 0.2231], ["Ga", 0.1667, 0.8333, 0.2231], ["Ga", 0.0, 0.0, 0.2231], ["Ga", 0.1667, 0.3333, 0.2231], ["Ga", 0.3333, 0.6667, 0.2231], ["Ga", 0.3333, 0.1667, 0.2231], ["Ga", 0.5, 0.5, 0.2231], ["Ga", 0.6667, 0.8333, 0.2231], ["Ga", 0.5, 0.0, 0.2231], ["Ga", 0.6667, 0.3333, 0.2231], ["Ga", 0.8333, 0.6667, 0.2231], ["Ga", 0.8333, 0.1667, 0.2231], ["N", 0.1667, 0.6667, 0.2368], ["N", 0.3333, 1.0, 0.2368], ["N", 0.1667, 0.1667, 0.2368], ["N", 0.3333, 0.5, 0.2368], ["N", 0.5, 0.8333, 0.2368], ["N", 0.5, 0.3333, 0.2368], ["N", 0.6667, 0.6667, 0.2368], ["N", 0.8333, 1.0, 0.2368], ["N", 0.6667, 0.1667, 0.2368], ["N", 0.8333, 0.5, 0.2368], ["N", 0.0, 0.8333, 0.2368], ["N", 1.0, 0.3333, 0.2368], ["H", 0.3333, 1.0, 0.2587], ["H", 0.1667, 0.1667, 0.2587], ["H", 0.3333, 0.5, 0.2587], ["H", 0.5, 0.8333, 0.2587], ["H", 0.6667, 0.6667, 0.2587], ["H", 0.6667, 0.1667, 0.2587], ["H", 0.8333, 0.5, 0.2587], ["H", 0.0, 0.8333, 0.2587], ["H", 1.0, 0.3333, 0.2587], ["Zr", 0.4536, 0.2419, 0.8775], ["O", 0.6475, 0.9681, 0.9101], ["O", 0.2893, 0.1301, 0.9606], ["N", 0.3131, 0.6681, 0.6448], ["Zr", 0.747, 0.7664, 0.7152], ["Zr", 0.4125, 0.5566, 0.7269], ["O", 0.1794, 0.7796, 0.8556], ["O", 0.1825, 0.3448, 0.9072], ["Zr", 0.6547, 0.1788, 0.7771], ["N", 0.1358, 0.3041, 0.6476], ["N", 0.4459, 0.676, 0.9035], ["O", 0.273, 0.7196, 0.8044], ["O", 0.2736, 0.4185, 0.6976], ["N", 0.4934, 0.0219, 0.6953], ["Ba", 0.3158, 0.2162, 0.7965], ["O", 0.7801, 0.9396, 0.6899], ["O", 0.9169, 0.2299, 0.6988], ["O", 0.3487, 0.8774, 0.7467], ["N", 0.3747, 0.2091, 0.6446], ["Zr", 0.6789, 0.1515, 0.9314], ["O", 0.0971, 0.5681, 0.911], ["O", 0.4087, 0.0938, 0.8471], ["O", 0.3366, 0.8434, 0.9149], ["O", 0.176, 0.9154, 0.8088], ["O", 0.1911, 0.0466, 0.7498], ["O", 0.1833, 0.5223, 0.8589], ["N", 0.5635, 0.7915, 0.7308], ["Zr", 0.86, 0.5165, 0.6686], ["N", 0.6016, 0.5602, 0.7145], ["Zr", 0.8678, 0.3519, 0.7265], ["Zr", 0.0137, 0.6771, 0.9345], ["O", 0.2611, 0.1247, 0.9047], ["O", 0.0614, 0.7185, 0.7633], ["N", 0.508, 0.5014, 0.9599], ["Zr", 0.3042, 0.994, 0.9314], ["O", 0.0094, 0.056, 0.7935], ["O", 0.8002, 0.1244, 0.6391], ["Zr", 0.39, 0.4904, 0.9255], ["O", 0.0886, 0.8614, 0.9154], ["N", 0.5281, 0.4424, 0.9052], ["O", 0.9965, 0.1895, 0.8548], ["O", 0.6634, 0.3128, 0.9597], ["O", 0.7048, 0.349, 0.6975], ["Zr", 0.3347, 0.846, 0.668], ["Zr", 0.8933, 0.1024, 0.8186], ["Ba", 0.0448, 0.1722, 0.7405], ["O", 0.965, 0.0402, 0.9121], ["N", 0.9962, 0.49, 0.6445], ["Ba", 0.0481, 0.9503, 0.8673], ["O", 0.6876, 0.3558, 0.6418], ["O", 0.0092, 0.3845, 0.7579], ["O", 0.7556, 0.7709, 0.8984], ["N", 0.8393, 0.6832, 0.9573], ["O", 0.4832, 0.0157, 0.641], ["O", 0.4511, 0.8361, 0.8571], ["Zr", 0.1877, 0.3491, 0.8557], ["O", 0.5695, 0.7274, 0.7903], ["Zr", 0.1629, 0.693, 0.7273], ["Zr", 0.9317, 0.1199, 0.6654], ["Zr", 0.2652, 0.256, 0.6734], ["N", 0.1937, 0.8647, 0.6988], ["Zr", 0.0213, 0.3802, 0.9336], ["O", 0.4207, 0.2317, 0.7018], ["O", 0.8254, 0.5513, 0.9096], ["O", 0.0985, 0.0816, 0.688], ["O", 0.993, 0.5148, 0.8116], ["O", 0.8883, 0.751, 0.8014], ["O", 0.887, 0.6566, 0.8521], ["O", 0.972, 0.9762, 0.6407], ["N", 0.2865, 0.6024, 0.7551], ["Zr", 0.0339, 0.7035, 0.8198], ["Zr", 0.7107, 0.7439, 0.816], ["O", 0.4091, 0.3973, 0.7518], ["Zr", 0.644, 0.9847, 0.7131], ["Zr", 0.1473, 0.5053, 0.7893], ["Zr", 0.0343, 0.8829, 0.7705], ["O", 0.998, 0.0039, 0.9635], ["O", 0.3263, 0.2886, 0.8535], ["Zr", 0.5357, 0.1969, 0.6671], ["O", 0.8494, 0.2873, 0.9093], ["N", 0.7344, 0.1229, 0.746], ["Zr", 0.3436, 0.0313, 0.7261], ["O", 0.1781, 0.8535, 0.6416], ["O", 0.3456, 0.6452, 0.9605], ["Zr", 0.7092, 0.5718, 0.8767], ["O", 0.1793, 0.8236, 0.9618], ["O", 0.5014, 0.9988, 0.9593], ["N", 0.7622, 0.9196, 0.839], ["O", 0.5073, 0.9833, 0.7961], ["Zr", 0.3584, 0.9132, 0.8273], ["O", 0.8915, 0.7285, 0.694], ["O", 0.7343, 0.3782, 0.7557], ["Zr", 0.2709, 0.697, 0.8815], ["Zr", 0.6619, 0.478, 0.941], ["Zr", 0.1598, 0.5044, 0.6696], ["Zr", 0.8368, 0.8631, 0.9372], ["Zr", 0.6207, 0.8301, 0.8749], ["O", 0.8793, 0.6786, 0.642], ["Zr", 0.041, 0.8712, 0.6696], ["O", 0.7903, 0.204, 0.8106], ["O", 0.1771, 0.3635, 0.811], ["O", 0.8458, 0.1961, 0.9598], ["Zr", 0.1361, 0.1545, 0.9339], ["O", 0.8773, 0.869, 0.7468], ["O", 0.9969, 0.5056, 0.9619], ["Ba", 0.8682, 0.3761, 0.8569], ["O", 0.2955, 0.6798, 0.6981], ["O", 0.4788, 0.1783, 0.7583], ["N", 0.0048, 0.5278, 0.7023], ["O", 0.1517, 0.323, 0.9599], ["Zr", 0.4435, 0.7909, 0.7709], ["O", 0.6382, 0.3791, 0.859], ["O", 0.6024, 0.6462, 0.8516], ["Zr", 0.4792, 0.8114, 0.9379], ["O", 0.5092, 0.1464, 0.9111], ["O", 0.6705, 0.845, 0.9602], ["Zr", 0.568, 0.3757, 0.7321]]}, "definitions": "The barrier for holes is the channel's valence edge less the insulator's, and that for electrons is the insulator's conduction edge less the channel's. By our own rule, the glass's valence edge passes over one filled level for every 20 anions, which in oxides usually puts it 0.2 to 0.7 eV under the highest, and with nitrogen can put it further. Its conduction edge passes over up to as many empty levels that are spread over fewer than ten atoms.", "run_times": ["r²SCAN and HSE06 on the channel's crystal (4 atoms): 11 s on 16 vCPUs (Intel Xeon).", "melt, quench and vibrations of the glass with PET-MAD, 6 runs (101 atoms): 837 to 1,061 s each on 4 vCPUs (Intel Xeon).", "r²SCAN relaxation of the glass in the DFT code, 6 runs (101 atoms): 214 to 710 s each on 16 vCPUs (Intel Xeon).", "levels of the glass in the DFT code, once with HSE06 and twice with dielectric-dependent PBE0, 6 runs (101 atoms): 365 to 1,141 s each on 16 vCPUs (Intel Xeon).", "melt and quench of the insulator on the channel with PET-MAD, 10 runs (285 atoms): 1,297 to 2,014 s each on 16 vCPUs (AMD EPYC).", "r²SCAN relaxation of the stack in the DFT code, 10 runs (375 atoms): 410 to 1,495 s each on 16 vCPUs (Intel Xeon)."]}